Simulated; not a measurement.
{"formula": "Sc2Fe3Ge4", "space_group": "Fmmm", "property": "relaxed structure and formation energy", "method": {"name": "r²SCAN", "program": "dft", "known_error": "On magnetic metals in our tests, it missed measured formation enthalpies by 0.08 eV per atom and volumes by 2% on average. Its competing phases and elements may have used any of our builds. Put on one zero, their energies agreed within 0.13 meV per atom in nine of ten, but about one magnetic run in fifty ended in another state."}, "notes": ["A learned potential took the relaxation's first steps, and DFT finished it. No distortion of lower symmetry was looked for, except any that an order of spins or orbitals brings, so the crystal may be unstable against one.", "The hull is built from a list of measured and predicted phases of these elements, in the same method. Most of those were relaxed by a learned potential and then loosely by DFT, which in a few left the potential's cell as it was.", "In our tests the cohesive energies of 22 transition metals missed by 0.4 eV per atom on average, and a compound carries its elements' errors in proportion.", "The states at the Fermi level are averaged over about 0.1 eV.", "A label such as Fe1 counts that element's sites, in the structure's order.", "The formation energy is relative to hcp Sc (ferromagnetic in r²SCAN, unlike the real metal; the moments lower that metal by about 40 meV per Sc atom), ferromagnetic bcc Fe and diamond Ge.", "Our list of phases has no other structure of this formula, so none was compared.", "r²SCAN puts the magnetic metals Cr, Fe and Co too low in energy beside many of their compounds, so one that has been made can seem unstable, most of all where that element is among its competing phases. In our tests, the formation energies of CoSb, Co₂P, Zr₂Co, HfCo₂, FeGe, FeSi and Cr₃Si lay about 0.1 to 0.2 eV per atom above measured ones, but those of Pt's alloys with Cr or Fe (CrPt₃, FePt, FePt₃ and Fe₃Pt) lay about as far below.", "r²SCAN can give a metal moments that are too large, or that the real one lacks, and can choose the wrong order."], "structure": {"cell": {"a": 5.112, "b": 9.008, "c": 12.126}, "sites": [["Sc", "8i", 0, 0, 0.3629], ["Fe", "4a", 0, 0, 0], ["Fe", "8e", 0.25, 0.25, 0], ["Ge", "16m", 0, 0.164, 0.1627]], "relaxed_in": "r²SCAN", "before_relaxation": {"source": "a calculated one from the Alexandria database", "space_group": "Fmmm", "cell": {"a": 5.117, "b": 8.929, "c": 12.101}, "sites": [["Sc", "8i", 0, 0, 0.3673], ["Fe", "4a", 0, 0, 0], ["Fe", "8e", 0.25, 0.25, 0], ["Ge", "16m", 0, 0.1639, 0.1614]]}}, "values": {"formation_energy_eV_per_atom": -0.344, "energy_above_hull_meV_per_atom": 101, "cohesive_energy_eV_per_atom": 4.52, "band_gap_eV": 0.0, "states_at_fermi_level_per_eV_per_atom": 0.42, "unenhanced_sommerfeld_coefficient_mJ_per_K2_per_mol_of_atoms": 0.98, "density_g_per_cm3": 6.52, "volume_Å3_per_atom": 15.51, "magnetic_order": "ferromagnetic", "kind_of_order_is_decided_in_this_method": true, "net_moment_μB_per_formula_unit": 6.41, "dimensions_of_bonding": 3, "is_polar": false, "nearest_neighbours_Å": {"Fe–Ge": 2.46, "Sc–Ge": 2.84}, "neighbours": {"Sc": "8 Ge (2 at 2.84, 4 at 2.97 and 2 at 3.04 Å), 6 Fe (2 at 3.05 and 4 at 3.08 Å) and 1 Sc at 3.32 Å", "Fe1": "4 Ge at 2.46 Å, 4 Fe at 2.59 Å and 4 Sc at 3.05 Å [icosahedron]", "Fe2": "4 Ge at 2.48 Å, 4 Fe (2 at 2.56 and 2 at 2.59 Å) and 4 Sc at 3.08 Å [icosahedron]", "Ge": "3 Fe (1 at 2.46 and 2 at 2.48 Å), 4 Ge (1 at 2.62, 1 at 2.95 and 2 at 2.99 Å) and 4 Sc (1 at 2.84, 2 at 2.97 and 1 at 3.04 Å)"}, "lowest_mixture_of_other_formulas": [{"formula": "Sc4Fe4Ge7", "space_group": "I4/mmm", "share_of_atoms": 0.75, "formation_energy_eV_per_atom": -0.518, "structure_is_from": "Alexandria"}, {"formula": "ScFe6Ge4", "space_group": "R-3m", "share_of_atoms": 0.214, "formation_energy_eV_per_atom": -0.232, "structure_is_from": "OQMD"}, {"formula": "ScFe6Ge6", "space_group": "P6/mmm", "share_of_atoms": 0.036, "formation_energy_eV_per_atom": -0.21, "structure_is_from": "the Materials Project"}], "energy_above_that_mixture_meV_per_atom": 101}, "run_times": {"relaxation_and_ground_state": ["The learned potential PET-OMat, first guess at the structure, which DFT may not use (9 atoms): 12 s on 4 vCPUs (AMD EPYC).", "r²SCAN single point, 4 runs (9 atoms): from 11 s (75 k-points, spin-polarised) to 28 s (384 k-points, spin-polarised, light settings) on 4 vCPUs, summing to 65 s.", "r²SCAN single point, 13 runs (spin-polarised): from 7 s to 64 s (both of those: 18 atoms, 192 k-points, light settings) on 16 vCPUs, summing to 5.4 min.", "r²SCAN relaxation, 3 runs (spin-polarised): from 20 s (9 atoms, 324 k-points, 7 steps) to 69 s (18 atoms, 320 k-points, 5 steps) on 16 vCPUs (Intel Xeon), summing to 2.3 min.", "r²SCAN single point with band energies (9 atoms, 640 k-points, bands at 298 k-points, spin-polarised): 38 s on 16 vCPUs (Intel Xeon).", "Together these used 2.3 vCPU-hours."]}}